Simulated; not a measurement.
{"material": "Cr(110) on ZnO(11−20) (wurtzite structure)", "family": "metal films on oxides and halides", "design": {"metal": "Cr(110)", "substrate": "ZnO(11-20)"}, "interface": "Cr(110) on ZnO(11−20) (wurtzite structure)", "metal_structure": "bcc", "model": "A clean film on a clean face, at 0 K. It is strained to a common cell with at least six of its atoms to a layer, and never to a smaller one or a multiple of that, even where the two lattices match, so it usually meets the face at many different sites. The work of adhesion is the work to part them, or twice the metal's surface energy if that is less. The contact angle follows from it by the Young–Dupré equation.", "method": "r²SCAN+rVV10 with PAW at 450 eV, in our DFT code. The learned potential PET-MAD searched for the face's reconstruction and the film's placing, and DFT relaxed the lowest that it found, with the ceramic's lower half held and the film's outer layers rigid. There is no dipole correction. Each material's crystal and surface energy, and an insulator's band edges, were calculated once beforehand, and aren't among this design's timed runs.", "check_against_measurements": {"summary": "The work of adhesion was compared with published wetting, mostly read at second hand (Harding 1970, Ogino 1973, Li 1992, Gladkikh 2015, and others). Nearly all is of liquid drops, whose works were divided by 0.78, the median ratio of the liquids' measured tensions to the calculated surface energies. On 46 pairs, changes were 0.73 J/m² off, against 0.84 for predicting none, but changes of substrate alone were no better than predicting none, and Fe, Co and Ni on silica came out about 1 J/m² too low. So the least change is supported only for a change of metal. A single contact angle, fitted to all pairs, does better, at 0.60. Pairs that reacted in the laboratory were left out, though some are allowed here, such as Ti on MgO. The angle was not scored, and the height and the barrier are unchecked. Three pairs that were found later, on Y₂O₃ and BaTiO₃, were missed by 0.4 to 0.6 J/m², and leave those figures nearly as they are. Only 16 of the listed crystals were compared, so the rest are unchecked, as are films of Sb, Bi and compounds.", "properties": {"work of adhesion": {"bar": "missed, with an error in a change of 0.73 J/m² where at most 0.45 was allowed, and 73% of signs right where 80% were needed", "least_change_taken_as_resolved": "0.8 J/m²"}}, "failed": {"a work of adhesion's change between two substrates": "an error in a change of 0.68 J/m², against a bar of 0.45 and 0.60 for predicting no change"}}, "warnings": ["A barrier below about 1 eV may be no barrier at all, since r²SCAN's Fermi level stops near its own conduction edge, which lies up to 0.8 eV below HSE06's.", "This method makes chromium far too magnetic, with 2.4 to 2.8 μB inside test films and a lattice constant of 2.945 Å in our DFT code, and 2.7 μB and 2.950 Å for the crystal in VASP, against a measured 0.62 μB and 2.884 Å (as quoted by Harris-Lee et al. 2021, arXiv:2103.02532). Held nonmagnetic, in cells of other strains, its surface energy was a quarter higher, and its work to part about 0.1 J/m² higher on three oxides and 1.0 higher on one nitride. So its values needn't be real chromium's.", "The pair was screened for reactions by a potential with no spin, which can miss this metal's."], "caution": "Some of these results are doubtful; see the notes after them.", "work_of_adhesion_J_per_m2": 2.45, "work_to_part_J_per_m2": 2.45, "work_to_part_before_sides_relax_J_per_m2": 6.11, "work_to_part_by_PET_MAD_J_per_m2": 2.37, "contact_angle_degrees": 103, "metal_surface_energy_J_per_m2": 3.13, "ceramic_surface_energy_mean_of_both_faces_J_per_m2": 1.36, "first_layer_above_highest_ceramic_atom_angstrom": 1.24, "first_layer_to_nearest_ceramic_atom": {"Cr–Zn": {"least_angstrom": 2.43, "mean_angstrom": 2.6}, "Cr–O": {"least_angstrom": 1.94, "mean_angstrom": 2.0}}, "area_angstrom2": 87.1, "film_principal_strains": [0.0611, -0.0443], "angle_as_laid_between_film_shortest_in_plane_bond_and_face_shortest_repeat_degrees": 0.0, "k_mesh": [5, 2, 1], "electron_barrier_with_HSE06_edges_eV": -0.42, "ceramic_HSE06_gap_on_its_mesh_eV": 2.56, "barrier_range_over_the_middle_atoms_eV": 0.32, "barrier_definition": "The bulk's HSE06 conduction edge, lined up on the electrostatic potential at the slab's middle atoms, less the slab's r²SCAN+rVV10 Fermi level. The range is the span of those atoms' line-ups. That span is between single sites of a thin, relaxed slab, and isn't the mean's error. In 101 test designs the innermost atoms alone moved the mean by at most about 0.25 eV.", "bulk_HSE06_and_r2SCAN_edges_seconds_on_16_CPUs": 14, "structure_relaxed_by_PET_MAD": {"cell_angstrom": [[0.0, 5.195, 0.0], [-16.758, 0.0, 0.0], [0.0, 0.0, 26.956]], "elements": ["Zn", "Zn", "Zn", "Zn", "Zn", "Zn", "O", "O", "O", "O", "O", "O", "Zn", "Zn", "Zn", "Zn", "Zn", "Zn", "O", "O", "O", "O", "O", "O", "Zn", "Zn", "Zn", "Zn", "Zn", "Zn", "O", "O", "O", "O", "O", "O", "Zn", "Zn", "Zn", "O", "O", "O", "Zn", "Zn", "Zn", "O", "O", "O", "Zn", "Zn", "Zn", "O", "O", "O", "Zn", "Zn", "Zn", "O", "O", "O", "Zn", "Zn", "Zn", "Zn", "Zn", "Zn", "O", "O", "O", "O", "O", "O", "Cr", "Cr", "Cr", "Cr", "Cr", "Cr", "Cr", "Cr", "Cr", "Cr", "Cr", "Cr", "Cr", "Cr", "Cr", "Cr", "Cr", "Cr", "Cr", "Cr", "Cr", "Cr", "Cr", "Cr", "Cr", "Cr", "Cr", "Cr", "Cr", "Cr", "Cr", "Cr", "Cr", "Cr", "Cr", "Cr", "Cr", "Cr", "Cr", "Cr", "Cr", "Cr", "Cr", "Cr", "Cr", "Cr", "Cr", "Cr", "Cr", "Cr", "Cr", "Cr", "Cr", "Cr", "Cr", "Cr"], "positions_angstrom": [[-3.511, 5.082, 5.737], [-9.097, 5.082, 5.737], [-14.683, 5.082, 5.737], [-2.074, 2.484, 5.732], [-7.66, 2.484, 5.732], [-13.246, 2.484, 5.732], [-3.763, 3.254, 5.5], [-9.349, 3.254, 5.5], [-14.935, 3.254, 5.5], [-1.825, 0.658, 5.5], [-7.411, 0.658, 5.5], [-12.997, 0.658, 5.5], [-0.907, 0.022, 7.08], [-6.493, 0.022, 7.08], [-12.079, 0.022, 7.08], [-4.68, 2.621, 7.082], [-10.267, 2.621, 7.082], [-15.853, 2.621, 7.082], [-0.948, 3.245, 7.118], [-6.534, 3.245, 7.118], [-12.12, 3.245, 7.118], [-4.639, 0.648, 7.119], [-10.225, 0.648, 7.119], [-15.811, 0.648, 7.119], [-3.724, 5.194, 8.748], [-9.31, 5.194, 8.748], [-14.896, 5.194, 8.748], [-1.862, 2.596, 8.748], [-7.448, 2.596, 8.748], [-13.034, 2.596, 8.748], [-3.724, 3.222, 8.748], [-9.31, 3.222, 8.748], [-14.896, 3.222, 8.748], [-1.862, 0.624, 8.748], [-7.448, 0.624, 8.748], [-13.034, 0.624, 8.748], [-0.929, 5.186, 10.318], [-6.571, 5.176, 10.348], [-12.078, 5.14, 10.281], [-0.93, 3.218, 10.446], [-6.548, 3.195, 10.461], [-12.04, 3.171, 10.389], [-4.674, 2.628, 10.334], [-10.173, 2.525, 10.333], [-15.846, 2.538, 10.306], [-4.71, 0.651, 10.384], [-10.231, 0.552, 10.445], [-15.839, 0.577, 10.361], [-3.696, 0.096, 11.895], [-9.447, -0.121, 12.115], [-14.947, -0.172, 11.924], [-3.672, 3.308, 11.931], [-9.272, 3.133, 11.995], [-14.844, 3.078, 11.926], [-1.834, 2.68, 12.08], [-7.378, 2.572, 12.145], [-12.984, 2.536, 11.919], [-1.888, 0.732, 11.901], [-7.604, 0.619, 11.92], [-13.103, 0.541, 11.854], [-1.209, 5.403, 13.612], [-6.86, 5.028, 13.458], [-12.41, 5.678, 13.617], [-4.738, 3.502, 13.535], [-10.112, 2.212, 13.463], [-15.196, 2.235, 13.615], [-0.73, 2.901, 14.306], [-7.106, 2.334, 14.311], [-12.633, 3.494, 14.346], [-4.56, 1.386, 14.39], [-10.154, -0.444, 14.308], [-15.996, 0.4, 13.457], [-13.517, 4.604, 15.629], [-10.908, 6.108, 15.549], [-15.976, 8.427, 15.668], [-20.551, 5.206, 15.53], [-18.269, 6.909, 15.645], [-23.142, 3.822, 15.491], [-25.267, 7.464, 15.6], [-13.36, 7.226, 15.526], [-11.0, 3.366, 15.509], [-15.64, 5.411, 15.368], [-20.577, 7.791, 15.675], [-18.289, 4.124, 15.67], [-22.931, 6.38, 15.546], [-25.459, 4.903, 15.548], [-14.628, 6.439, 17.436], [-12.23, 7.884, 17.456], [-17.028, 4.949, 17.462], [-21.803, 7.133, 17.474], [-19.408, 3.434, 17.523], [-24.185, 5.643, 17.48], [-26.591, 4.168, 17.45], [-12.226, 5.313, 17.422], [-26.585, 6.766, 17.467], [-14.631, 3.825, 17.489], [-19.432, 6.004, 17.486], [-17.043, 7.513, 17.498], [-21.793, 4.522, 17.427], [-24.191, 8.243, 17.468], [-13.428, 4.543, 19.373], [-11.034, 6.028, 19.373], [-15.822, 8.254, 19.373], [-20.61, 5.286, 19.373], [-18.216, 6.77, 19.373], [-23.004, 3.801, 19.373], [-25.398, 7.512, 19.373], [-13.428, 7.141, 19.373], [-11.034, 3.43, 19.373], [-15.822, 5.657, 19.373], [-20.61, 7.883, 19.373], [-18.216, 4.172, 19.373], [-23.004, 6.399, 19.373], [-25.398, 4.914, 19.373], [-14.625, 6.399, 21.456], [-12.231, 7.883, 21.456], [-17.019, 4.914, 21.456], [-21.807, 7.141, 21.456], [-19.413, 3.43, 21.456], [-24.201, 5.657, 21.456], [-26.595, 4.172, 21.456], [-12.231, 5.286, 21.456], [-26.595, 6.77, 21.456], [-14.625, 3.801, 21.456], [-19.413, 6.028, 21.456], [-17.019, 7.512, 21.456], [-21.807, 4.543, 21.456], [-24.201, 8.254, 21.456]]}, "structure_relaxed_by_DFT": {"cell_angstrom": [[0.0, 5.195, 0.0], [-16.758, 0.0, 0.0], [0.0, 0.0, 26.956]], "elements": ["Zn", "Zn", "Zn", "Zn", "Zn", "Zn", "O", "O", "O", "O", "O", "O", "Zn", "Zn", "Zn", "Zn", "Zn", "Zn", "O", "O", "O", "O", "O", "O", "Zn", "Zn", "Zn", "Zn", "Zn", "Zn", "O", "O", "O", "O", "O", "O", "Zn", "Zn", "Zn", "O", "O", "O", "Zn", "Zn", "Zn", "O", "O", "O", "Zn", "Zn", "Zn", "O", "O", "O", "Zn", "Zn", "Zn", "O", "O", "O", "Zn", "Zn", "Zn", "Zn", "Zn", "Zn", "O", "O", "O", "O", "O", "O", "Cr", "Cr", "Cr", "Cr", "Cr", "Cr", "Cr", "Cr", "Cr", "Cr", "Cr", "Cr", "Cr", "Cr", "Cr", "Cr", "Cr", "Cr", "Cr", "Cr", "Cr", "Cr", "Cr", "Cr", "Cr", "Cr", "Cr", "Cr", "Cr", "Cr", "Cr", "Cr", "Cr", "Cr", "Cr", "Cr", "Cr", "Cr", "Cr", "Cr", "Cr", "Cr", "Cr", "Cr", "Cr", "Cr", "Cr", "Cr", "Cr", "Cr", "Cr", "Cr", "Cr", "Cr", "Cr", "Cr"], "positions_angstrom": [[-3.511, 5.082, 5.737], [-9.097, 5.082, 5.737], [-14.683, 5.082, 5.737], [-2.074, 2.484, 5.732], [-7.66, 2.484, 5.732], [-13.246, 2.484, 5.732], [-3.763, 3.254, 5.5], [-9.349, 3.254, 5.5], [-14.935, 3.254, 5.5], [-1.825, 0.658, 5.5], [-7.411, 0.658, 5.5], [-12.997, 0.658, 5.5], [-0.907, 0.022, 7.08], [-6.493, 0.022, 7.08], [-12.079, 0.022, 7.08], [-4.68, 2.621, 7.082], [-10.267, 2.621, 7.082], [-15.853, 2.621, 7.082], [-0.948, 3.245, 7.118], [-6.534, 3.245, 7.118], [-12.12, 3.245, 7.118], [-4.639, 0.648, 7.119], [-10.225, 0.648, 7.119], [-15.811, 0.648, 7.119], [-3.724, 5.194, 8.748], [-9.31, 5.194, 8.748], [-14.896, 5.194, 8.748], [-1.862, 2.596, 8.748], [-7.448, 2.596, 8.748], [-13.034, 2.596, 8.748], [-3.724, 3.222, 8.748], [-9.31, 3.222, 8.748], [-14.896, 3.222, 8.748], [-1.862, 0.624, 8.748], [-7.448, 0.624, 8.748], [-13.034, 0.624, 8.748], [-0.954, 5.179, 10.335], [-6.592, 5.166, 10.367], [-12.066, 5.153, 10.287], [-0.929, 3.215, 10.439], [-6.557, 3.188, 10.444], [-12.035, 3.188, 10.356], [-4.677, 2.628, 10.351], [-10.163, 2.541, 10.352], [-15.853, 2.526, 10.297], [-4.726, 0.649, 10.361], [-10.227, 0.574, 10.401], [-15.87, 0.578, 10.318], [-3.75, 0.1, 11.918], [-9.495, -0.067, 12.125], [-14.963, -0.188, 11.876], [-3.632, 3.309, 11.91], [-9.28, 3.191, 11.996], [-14.82, 3.072, 11.886], [-1.801, 2.679, 12.115], [-7.4, 2.572, 12.152], [-12.938, 2.551, 11.92], [-1.933, 0.741, 11.882], [-7.636, 0.63, 11.913], [-13.157, 0.555, 11.796], [-1.208, 5.359, 13.552], [-6.796, 4.999, 13.397], [-12.365, 5.703, 13.523], [-4.759, 3.418, 13.48], [-10.263, 2.26, 13.38], [-15.279, 2.201, 13.504], [-0.755, 2.918, 14.27], [-7.09, 2.262, 14.273], [-12.652, 3.533, 14.248], [-4.5, 1.319, 14.315], [-10.153, -0.354, 14.295], [-16.031, 0.39, 13.362], [-13.482, 4.675, 15.594], [-10.971, 6.133, 15.556], [-15.925, 8.269, 15.683], [-20.51, 5.134, 15.477], [-18.183, 6.769, 15.655], [-23.064, 3.768, 15.502], [-25.316, 7.554, 15.546], [-13.381, 7.267, 15.456], [-11.048, 3.494, 15.468], [-15.777, 5.6, 15.376], [-20.638, 7.785, 15.676], [-18.246, 4.143, 15.656], [-22.896, 6.314, 15.514], [-25.425, 4.869, 15.564], [-14.631, 6.438, 17.632], [-12.231, 7.918, 17.643], [-17.02, 4.931, 17.66], [-21.809, 7.136, 17.667], [-19.412, 3.418, 17.682], [-24.175, 5.652, 17.644], [-26.6, 4.201, 17.658], [-12.242, 5.333, 17.614], [-26.594, 6.81, 17.638], [-14.633, 3.844, 17.647], [-19.407, 5.997, 17.669], [-17.027, 7.518, 17.708], [-21.786, 4.537, 17.622], [-24.188, 8.264, 17.657], [-13.426, 4.557, 19.734], [-11.032, 6.041, 19.734], [-15.821, 8.268, 19.734], [-20.609, 5.299, 19.734], [-18.215, 6.784, 19.734], [-23.003, 3.815, 19.734], [-25.397, 7.526, 19.734], [-13.426, 7.155, 19.735], [-11.032, 3.444, 19.735], [-15.82, 5.67, 19.735], [-20.609, 7.897, 19.735], [-18.215, 4.186, 19.735], [-23.003, 6.412, 19.735], [-25.397, 4.928, 19.735], [-14.624, 6.412, 21.817], [-12.23, 7.897, 21.817], [-17.018, 4.928, 21.817], [-21.806, 7.155, 21.817], [-19.412, 3.444, 21.817], [-24.2, 5.67, 21.817], [-26.594, 4.186, 21.817], [-12.229, 5.299, 21.817], [-26.594, 6.784, 21.817], [-14.624, 3.815, 21.817], [-19.412, 6.041, 21.817], [-17.018, 7.526, 21.817], [-21.806, 4.557, 21.817], [-24.2, 8.268, 21.817]]}, "notes_on_the_results": {"known_limit": "The size of a negative barrier is unsure. Such a value says only that this method finds no barrier, with r²SCAN+rVV10's Fermi level above even HSE06's bulk conduction edge. Electrons can then enter the ceramic and bend its bands over 1 to 3 nm, so the value depends on the depth at which it's read, which here is the middle of a thin slab. On TiO₂ and titanates, and less so on NaTaO₃ and WO₃, a negative value may come more from the line-up than from bending, as it depends on which atoms place the edge. Which atoms place the edge correctly wasn't established.", "warnings": ["The ceramic's highest atom, from which the height is taken, is one O that stands 0.72 Å higher than the top of the bare face. It needn't have risen alone.", "Relaxed from where they part, the two sides would give 2.64 J/m². The work to part is less, since a side lies lower when it's relaxed as it was first made."]}, "run_times": ["search of a film's placings with PET-MAD (128 atoms): 150 s on 16 vCPUs (Intel Xeon).", "r²SCAN+rVV10 relaxation of a slab in our DFT code (128 atoms): 642 s on 60 vCPUs (AMD EPYC).", "r²SCAN+rVV10 relaxation of a slab in our DFT code, 6 runs (56 to 72 atoms): 48 to 1,155 s each on 16 vCPUs (AMD EPYC, Intel Xeon).", "r²SCAN+rVV10 levels of a slab in our DFT code (128 atoms): 100 s on 60 vCPUs (AMD EPYC)."]}